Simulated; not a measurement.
{"formula": "Sc2Zn5Al", "space_group": "Amm2", "property": "Bader charges", "method": {"name": "r²SCAN, with Bader's analysis of the density", "program": "our DFT code", "known_error": "In our tests on over 100 crystals, our DFT code's and VASP's mean charges of an element differed by 0.01 e in the median, and by about 0.3 e at most, in perchlorates, where our DFT code's match a calculation with all the electrons."}, "notes": ["Sites are numbered by element in the order of the structure's list, and are given only where an element's atoms differ by 0.05 e or more.", "A Bader charge is not an oxidation state: in a salt it's usually smaller, and in an alloy it also counts how the atoms share the space.", "Our own script averages the atoms' charges, and gives any maximum of the density on a bond between two like atoms of a non-metal or metalloid to those atoms.", "Electrons between the atoms, as in an electride, count as an atom's unless the density has a maximum there."], "values": {"mean_charges_e": {"Sc": 1.45, "Zn": -0.63, "Al": 0.23}, "charges_of_unlike_sites_e": {"Zn1": -0.38, "Zn2": -0.76, "Zn3": -0.61}, "mean_basin_volumes_Å3": {"Sc": 11.6, "Zn": 18.3, "Al": 15.8}}, "structure": {"cell": {"a": 4.344, "b": 6.116, "c": 9.805}, "sites": [["Sc", "2a", 0, 0, 0], ["Sc", "2b", 0.5, 0, 0.2903], ["Zn", "2a", 0, 0, 0.4751], ["Zn", "4d", 0, 0.2196, 0.735], ["Zn", "4e", 0.5, 0.2167, 0.5538], ["Al", "2b", 0.5, 0, 0.8103]], "relaxed_in": "r²SCAN", "starting_structure": "a calculated one from the Open Quantum Materials Database"}, "ground_state": {"method": "r²SCAN", "program": "our DFT code", "energy_above_hull_meV_per_atom": 37, "magnetic_order": "none"}, "run_times": {"this_property": ["Our DFT code, r²SCAN single point with Bader charges (8 atoms, 672 k-points): 32 s on 4 vCPUs (AMD EPYC)."]}}